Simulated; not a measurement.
{"formula": "Mn2Pt9Sn", "space_group": "P4/mmm", "property": "Mössbauer parameters", "of": {"nucleus": "119Sn"}, "method": {"name": "r²SCAN", "program": "dft", "known_error": "In our tests its isomer shifts missed 27 measured ones by 0.12 mm/s on average, and its splittings were typically a quarter off, and too large for tin(II)."}, "notes": ["The parameters are for atoms at rest. Velocities are for the γ ray of 23.87 keV. The splitting has the sign of eQVzz, for the excited level's tabulated quadrupole moment Q of −132 mb (Stone, IAEA, INDC(NDS)-0833, 2021).", "The hyperfine field rests on the calculated magnetic order, leaves out its orbital and dipolar parts, and isn't given as a value. At Sb in Pd₂MnSb it was 15% too large (Phys. Rev. C 13, OSTI 7362589).", "The isomer shift is against CaSnO₃ or SnO₂, from the density at the nucleus by a straight line that is fitted to the measured shifts of 27 sites. How well it ranks similar crystals hasn't been tested.", "Spin–orbit coupling is left out, which can move the gradients at and beside Pt and Sn. In our tests it moved some heavy elements' by next to nothing, and Bi's in Bi₂Se₃ by over half.", "The gradients are those of the magnetic state, whose order, uneven filling of the orbitals or slight distortion can give a site a gradient or an asymmetry that the structure's symmetry forbids.", "The remaining notes are on the crystal's structure and ground state.", "r²SCAN can give a metal moments that are too large, or that the real one lacks, and can choose the wrong order."], "values": {"sites": {"Sn": {"isomer_shift_mm_per_s": 1.39, "quadrupole_splitting_mm_per_s": -0.13, "Vzz_1e21_V_per_m2": 1.62, "asymmetry": 0, "Vzz_axis": "along c", "contact_hyperfine_field_T": null}}}, "structure": {"cell": {"a": 3.951, "c": 11.849}, "sites": [["Mn", "2g", 0, 0, 0.3376], ["Pt", "1c", 0.5, 0.5, 0], ["Pt", "2e", 0, 0.5, 0.5], ["Pt", "2h", 0.5, 0.5, 0.3363], ["Pt", "4i", 0, 0.5, 0.1739], ["Sn", "1a", 0, 0, 0]], "relaxed_in": "r²SCAN", "starting_structure": "a calculated one from the Alexandria database"}, "ground_state": {"method": "r²SCAN", "program": "dft", "energy_above_hull_meV_per_atom": 10, "magnetic_order": "ferromagnetic"}, "notes_on_the_results": {"notes": ["At Sn, a coarser mesh of k-points changes the quadrupole splitting by 0.01 mm/s.", "At Sn the calculation gives a contact hyperfine field of −30.4 T, counted as positive along the crystal's net spin moment.", "By Löwdin's projections, Sn's valence shell holds 1.44 s and 2.64 p electrons, of which the p orbital along the axis of Vzz holds 0.89 electrons, and the two across it 0.88 each on average. These counts move charge from anions to cations, so they compare only between sites with like neighbours, and to about 0.03 electron. In our tests an imbalance of under 0.2 electron followed the gradient poorly. In a few test crystals an s electron was worth about +3.6 mm/s of shift, and a p electron −0.4."]}, "run_times": {"this_property": ["r²SCAN single point with electric field gradients, 2 runs (12 atoms, spin-polarised): 27 s (486 k-points) and 47 s (1,014 k-points) on 16 vCPUs (AMD EPYC).", "r²SCAN single point (12 atoms, 648 k-points, spin-polarised): 39 s on 16 vCPUs (AMD EPYC).", "Together these used 30 vCPU-minutes."]}}